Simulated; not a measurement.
{"material": "amorphous Be₀.₈Al₀.₂O₁.₁ on InGaAs₂", "family": "amorphous insulators on silicon, germanium and other cubic channels", "design": {"channel": "InGaAs2", "host": "Be", "guest": "Al", "share": 0.2, "nitrogen": 0}, "what": "one periodic stack of amorphous Be₀.₈Al₀.₂O₁.₁ and InGaAs₂(001), with two interfaces", "formula": "Al18Be72Ga24In24As40O111", "method": "A stack is periodic, with two abrupt interfaces on InGaAs₂(001), and has no native oxide, interlayer, hydrogen or fixed charge. Both of the channel's faces end in Ga and In. The insulator has just enough extra anions to take the electrons of the faces' cut bonds. The channel is an unstrained, ordered cell of eight atoms, and not a random alloy. The insulator was melted and quenched between the faces by the learned potential PET-MAD, with every mass set to 25 u, under restraints that keep the channel whole, its back bonds free of anions, the anions apart and the film unpolarised. Then r²SCAN relaxed it for up to about eight steps at one k-point, with the channel's inner planes held, and lined up the two sides by the potentials at their atoms. The insulator's edges are medians over 6 cells of the glass alone, which PET-MAD quenched and r²SCAN relaxed. They are from PBE0 with 1/ε∞ of exact exchange, in one snapshot of PET-MAD's zero-point and 300 K vibrations. The channel's edges are HSE06's at r²SCAN's lattice, with the valence edge raised as spin–orbit coupling raises r²SCAN's. The code is our DFT code, but for the channel's lattice and spin–orbit shift and the glass's ε∞, which are VASP's.", "check_against_measurements": {"summary": "This method failed its check, against internal photoemission from one group on 12 channels and photoemission from seven groups on silicon. Between channels, a change in the insulator's conduction edge over the channel's valence edge was 0.68 eV off (root mean square), where 0.5 was allowed and predicting no change gives 0.70. A change of insulator was 0.69 eV off for electrons, against 0.64, and 0.87 for holes, against 0.92. Without silica, both were about twice as far off as predicting no change. Against internal photoemission, the conduction edges of insulators other than silica lay 0.5 eV too low on silicon, on average, and 0.5 eV too high on germanium. Barriers for holes were 0.7 eV too high on average, and Al₂O₃'s and HfO₂'s on silicon 0.9 to 2.3 eV too high. Nine of the alloy channels weren't compared, SiGe among them. The channel's gap, which the barrier for electrons subtracts, is unchecked, as are the density, the permittivity and the bonds.", "properties": {}}, "caveats": ["The potential feels no long-range field, and it sets where the ions near the interface end up, and so the interface's dipole. Melting eight pairs again in r²SCAN moved their mean barriers by up to 0.7 eV, and the standard errors leave that out.", "A stack has a gap if r²SCAN gives it over 0.3 eV at its one k-point. The others are averaged in, and the mean is unsound if they are the majority.", "By our own rule, a cell is partly crystallised if its cations' strongest Bragg peak is over half a perfect crystal's. Glassy ones have 0.15 to 0.4 of it, and some lie between.", "The hybrid's gaps of these glasses can miss those of real films by about 2 eV either way. Silica's is 9.9 eV against a measured 8.9 (Afanas'ev and Stesmans, 2000)."], "this_stack": {"electron_barrier_ev": 4.009, "hole_barrier_ev": 3.471, "r2scan_gap_at_one_k_point_ev": 1.392}, "mean_of_all_stacks": {"electron_barrier_ev": 3.796, "hole_barrier_ev": 3.685, "percent_with_a_gap": 100.0}, "partly_crystallised": false, "strongest_bragg_peak_of_the_cations": 0.153, "mean_atom_of_the_channel_faces": {"bonds_to_insulator_anions": 2.125, "bonds_to_insulator_cations": 0.25, "bonds_along_the_face": 0.0, "share_with_under_four_bonds": 0.062}, "largest_force_left_ev_angstrom": 0.122, "quench_ps": 15.3, "structure_from_learned_potential": {"lattice_angstrom": [[11.782, 0.0, 0.0], [0.0, 11.782, 0.0], [0.0, 0.0, 30.506]], "sites_fractional": [["Ga", 0.0116, 0.9945, 0.4975], ["In", 0.257, 0.2561, 0.479], ["Ga", 0.973, 0.4931, 0.4639], ["In", 0.2175, 0.7385, 0.5006], ["Ga", 0.5813, 0.0326, 0.4904], ["In", 0.7783, 0.2699, 0.4797], ["Ga", 0.4927, 0.4725, 0.468], ["In", 0.7849, 0.7955, 0.4943], ["As", 0.1177, 0.3772, 0.4289], ["As", 0.3991, 0.1235, 0.4382], ["As", 0.12, 0.8743, 0.4425], ["As", 0.3874, 0.6405, 0.44], ["As", 0.6248, 0.3609, 0.4268], ["As", 0.9073, 0.1246, 0.4391], ["As", 0.6274, 0.8778, 0.4373], ["As", 0.8663, 0.6446, 0.4314], ["Ga", 0.0036, 0.249, 0.385], ["In", 0.2564, 0.0026, 0.3895], ["Ga", 0.0004, 0.7528, 0.3867], ["In", 0.2594, 0.5116, 0.3873], ["Ga", 0.4951, 0.2431, 0.3839], ["In", 0.7599, 0.0073, 0.3885], ["Ga", 0.5024, 0.7538, 0.3877], ["In", 0.7487, 0.5034, 0.3836], ["As", 0.1151, 0.125, 0.3379], ["As", 0.385, 0.375, 0.3379], ["As", 0.1151, 0.625, 0.3379], ["As", 0.385, 0.875, 0.3379], ["As", 0.6151, 0.125, 0.3379], ["As", 0.885, 0.375, 0.3379], ["As", 0.6151, 0.625, 0.3379], ["As", 0.885, 0.875, 0.3379], ["Ga", 0.0, 0.0, 0.2897], ["In", 0.25, 0.25, 0.2897], ["Ga", 0.0, 0.5, 0.2897], ["In", 0.25, 0.75, 0.2897], ["Ga", 0.5, 0.0, 0.2897], ["In", 0.75, 0.25, 0.2897], ["Ga", 0.5, 0.5, 0.2897], ["In", 0.75, 0.75, 0.2897], ["As", 0.1151, 0.375, 0.2414], ["As", 0.385, 0.125, 0.2414], ["As", 0.1151, 0.875, 0.2414], ["As", 0.385, 0.625, 0.2414], ["As", 0.6151, 0.375, 0.2414], ["As", 0.885, 0.125, 0.2414], ["As", 0.6151, 0.875, 0.2414], ["As", 0.885, 0.625, 0.2414], ["Ga", 0.0, 0.25, 0.1931], ["In", 0.25, 0.0, 0.1931], ["Ga", 0.0, 0.75, 0.1931], ["In", 0.25, 0.5, 0.1931], ["Ga", 0.5, 0.25, 0.1931], ["In", 0.75, 0.0, 0.1931], ["Ga", 0.5, 0.75, 0.1931], ["In", 0.75, 0.5, 0.1931], ["As", 0.1151, 0.125, 0.1448], ["As", 0.385, 0.375, 0.1448], ["As", 0.1151, 0.625, 0.1448], ["As", 0.385, 0.875, 0.1448], ["As", 0.6151, 0.125, 0.1448], ["As", 0.885, 0.375, 0.1448], ["As", 0.6151, 0.625, 0.1448], ["As", 0.885, 0.875, 0.1448], ["Ga", 0.004, 0.001, 0.0973], ["In", 0.2516, 0.2504, 0.0965], ["Ga", 0.9941, 0.5027, 0.0996], ["In", 0.2496, 0.7498, 0.0979], ["Ga", 0.5013, 0.0031, 0.1003], ["In", 0.7438, 0.2581, 0.0926], ["Ga", 0.5028, 0.4955, 0.0963], ["In", 0.742, 0.7565, 0.1008], ["As", 0.1168, 0.3926, 0.0504], ["As", 0.3976, 0.1295, 0.0521], ["As", 0.1196, 0.8787, 0.0485], ["As", 0.374, 0.6111, 0.0522], ["As", 0.6181, 0.3922, 0.0388], ["As", 0.8914, 0.1262, 0.0466], ["As", 0.6219, 0.8892, 0.0532], ["As", 0.8747, 0.6287, 0.057], ["Ga", 0.0314, 0.2421, 0.0089], ["In", 0.2895, 0.9768, 0.008], ["Ga", 0.9812, 0.7564, 0.0095], ["In", 0.2046, 0.5434, 0.9969], ["Ga", 0.4662, 0.2844, 0.9998], ["In", 0.7856, 0.9703, 0.0008], ["Ga", 0.5016, 0.7476, 0.0202], ["In", 0.748, 0.5572, 0.9932], ["O", 0.1375, 0.7789, 0.5658], ["O", 0.3437, 0.6161, 0.6758], ["Al", 0.4431, 0.2477, 0.787], ["O", 0.8138, 0.7685, 0.8779], ["Al", 0.0286, 0.7585, 0.6053], ["Be", 0.8998, 0.0501, 0.8135], ["O", 0.5723, 0.4662, 0.5209], ["O", 0.8576, 0.5827, 0.8511], ["Be", 0.19, 0.5421, 0.7494], ["Be", 0.8273, 0.2384, 0.8143], ["Be", 0.391, 0.5981, 0.7202], ["Be", 0.6067, 0.066, 0.741], ["O", 0.2605, 0.7031, 0.8617], ["Be", 0.6796, 0.0387, 0.819], ["Be", 0.5331, 0.2184, 0.703], ["Be", 0.8034, 0.675, 0.5846], ["O", 0.5399, 0.8561, 0.5904], ["Be", 0.6194, 0.6777, 0.7396], ["Be", 0.6399, 0.3821, 0.7932], ["O", 0.9472, 0.2475, 0.5719], ["Be", 0.7415, 0.7162, 0.671], ["O", 0.2916, 0.0705, 0.8624], ["O", 0.2683, 0.9181, 0.62], ["O", 0.8408, 0.3227, 0.8568], ["Be", 0.9861, 0.605, 0.9369], ["O", 0.1397, 0.5396, 0.7004], ["O", 0.3207, 0.5368, 0.7574], ["O", 0.4795, 0.0306, 0.5385], ["Be", 0.049, 0.4269, 0.6907], ["O", 0.0582, 0.0619, 0.5491], ["O", 0.2997, 0.0518, 0.6942], ["Be", 0.9472, 0.9851, 0.6518], ["Be", 0.0217, 0.6192, 0.6887], ["Be", 0.4108, 0.1421, 0.5627], ["O", 0.7116, 0.435, 0.6811], ["O", 0.8345, 0.0501, 0.5769], ["Be", 0.689, 0.3118, 0.6581], ["O", 0.2787, 0.8742, 0.913], ["Be", 0.1513, 0.9033, 0.7934], ["Be", 0.2991, 0.5788, 0.5865], ["Be", 0.4226, 0.7979, 0.5745], ["O", 0.9814, 0.4421, 0.8227], ["O", 0.0323, 0.3842, 0.739], ["O", 0.6181, 0.7906, 0.7651], ["Al", 0.8187, 0.4556, 0.8182], ["Al", 0.3537, 0.0058, 0.907], ["O", 0.0092, 0.9454, 0.6997], ["Be", 0.5365, 0.1838, 0.6146], ["Be", 0.2893, 0.9357, 0.7276], ["Al", 0.3325, 0.7547, 0.9412], ["O", 0.1111, 0.805, 0.766], ["Be", 0.2342, 0.8549, 0.579], ["O", 0.2058, 0.9975, 0.7631], ["O", 0.7561, 0.3249, 0.7811], ["Be", 0.1717, 0.1398, 0.5598], ["Be", 0.8364, 0.7086, 0.8354], ["Be", 0.1215, 0.4324, 0.6134], ["O", 0.153, 0.908, 0.8429], ["O", 0.9402, 0.6381, 0.5918], ["Be", 0.6654, 0.5124, 0.5514], ["Be", 0.4262, 0.6724, 0.6436], ["Be", 0.0538, 0.6929, 0.7678], ["O", 0.0823, 0.3458, 0.6493], ["O", 0.1123, 0.2275, 0.959], ["O", 0.3245, 0.3317, 0.9823], ["O", 0.0728, 0.3112, 0.8806], ["Al", 0.5411, 0.2784, 0.8907], ["O", 0.678, 0.9452, 0.5296], ["O", 0.9718, 0.6966, 0.7268], ["O", 0.9635, 0.2253, 0.8051], ["Be", 0.8669, 0.3101, 0.6037], ["Be", 0.3314, 0.1892, 0.8481], ["O", 0.8823, 0.4062, 0.5042], ["O", 0.4306, 0.0846, 0.614], ["Al", 0.2704, 0.1409, 0.7432], ["Be", 0.2173, 0.8249, 0.8703], ["O", 0.976, 0.0135, 0.774], ["Al", 0.2627, 0.2292, 0.9475], ["O", 0.4467, 0.8285, 0.6655], ["Al", 0.5906, 0.7027, 0.9282], ["Be", 0.8727, 0.9112, 0.5724], ["O", 0.7408, 0.6499, 0.716], ["O", 0.7695, 0.6272, 0.6336], ["O", 0.5154, 0.2243, 0.9466], ["O", 0.4774, 0.8343, 0.8397], ["O", 0.1185, 0.1657, 0.7307], ["O", 0.6869, 0.8289, 0.6617], ["Be", 0.0817, 0.0388, 0.7426], ["Be", 0.5915, 0.9634, 0.9366], ["Be", 0.5685, 0.8987, 0.8745], ["Be", 0.1989, 0.5978, 0.8925], ["O", 0.0141, 0.5828, 0.5125], ["Be", 0.7162, 0.0671, 0.551], ["O", 0.4741, 0.2166, 0.8439], ["Be", 0.9999, 0.4798, 0.7733], ["Be", 0.582, 0.5222, 0.8632], ["Be", 0.8134, 0.5049, 0.709], ["O", 0.095, 0.5773, 0.781], ["O", 0.2978, 0.216, 0.7969], ["Be", 0.6315, 0.1609, 0.9413], ["Be", 0.3202, 0.4741, 0.5293], ["O", 0.6394, 0.1912, 0.7322], ["O", 0.9165, 0.8886, 0.5218], ["O", 0.8526, 0.5897, 0.9392], ["Be", 0.3566, 0.9873, 0.5328], ["O", 0.5892, 0.9893, 0.7016], ["Be", 0.9115, 0.9549, 0.7365], ["O", 0.9067, 0.1722, 0.9156], ["O", 0.1916, 0.1573, 0.6149], ["O", 0.3335, 0.8581, 0.5411], ["O", 0.0472, 0.6341, 0.9811], ["O", 0.5141, 0.6006, 0.7394], ["O", 0.1543, 0.2576, 0.5335], ["O", 0.6675, 0.4704, 0.8273], ["O", 0.9843, 0.1218, 0.6412], ["Be", 0.5263, 0.0032, 0.5896], ["O", 0.6787, 0.1499, 0.512], ["O", 0.4995, 0.9985, 0.9037], ["O", 0.6205, 0.8444, 0.9229], ["O", 0.2002, 0.5361, 0.6179], ["O", 0.6644, 0.0485, 0.9618], ["Be", 0.7903, 0.6356, 0.8954], ["O", 0.9534, 0.8875, 0.6135], ["Be", 0.5681, 0.7957, 0.6424], ["O", 0.248, 0.6341, 0.9431], ["Be", 0.166, 0.0285, 0.8628], ["O", 0.4482, 0.699, 0.9123], ["O", 0.6181, 0.4577, 0.5967], ["Al", 0.4552, 0.5199, 0.7832], ["O", 0.7681, 0.5893, 0.5452], ["Be", 0.3637, 0.4126, 0.8896], ["O", 0.0646, 0.4371, 0.5662], ["O", 0.4835, 0.2522, 0.5719], ["O", 0.2351, 0.5763, 0.5328], ["Be", 0.3144, 0.8468, 0.6596], ["O", 0.2978, 0.2822, 0.8927], ["O", 0.8965, 0.9828, 0.8589], ["Be", 0.4855, 0.9114, 0.7033], ["O", 0.2364, 0.8383, 0.6986], ["Be", 0.8532, 0.6573, 0.7503], ["O", 0.859, 0.4387, 0.5994], ["O", 0.6038, 0.6658, 0.9841], ["Be", 0.8694, 0.1574, 0.6702], ["Be", 0.7172, 0.9433, 0.6886], ["Be", 0.8827, 0.5435, 0.63], ["Be", 0.0876, 0.2101, 0.6397], ["Be", 0.7459, 0.8257, 0.7651], ["O", 0.771, 0.7988, 0.5713], ["O", 0.3869, 0.8275, 0.9879], ["Be", 0.9823, 0.3192, 0.8431], ["Be", 0.9567, 0.1156, 0.5799], ["Be", 0.9861, 0.5427, 0.8567], ["O", 0.829, 0.744, 0.7885], ["O", 0.8596, 0.5205, 0.7611], ["Al", 0.5021, 0.397, 0.5671], ["O", 0.4125, 0.903, 0.7463], ["O", 0.635, 0.0829, 0.5984], ["O", 0.5771, 0.0252, 0.7877], ["Be", 0.1882, 0.3635, 0.8794], ["O", 0.8734, 0.207, 0.7189], ["O", 0.8885, 0.8478, 0.9787], ["O", 0.6561, 0.6025, 0.8958], ["O", 0.6817, 0.2277, 0.9024], ["O", 0.0802, 0.0851, 0.8914], ["O", 0.5666, 0.258, 0.6564], ["Be", 0.9526, 0.0622, 0.891], ["O", 0.4947, 0.4203, 0.8886], ["Al", 0.2915, 0.0625, 0.637], ["O", 0.7808, 0.1151, 0.808], ["Be", 0.6585, 0.8612, 0.5668], ["O", 0.4765, 0.5867, 0.8331], ["Al", 0.6496, 0.5361, 0.6436], ["O", 0.4232, 0.2012, 0.7322], ["O", 0.8075, 0.0306, 0.6627], ["O", 0.7888, 0.9175, 0.7345], ["O", 0.0585, 0.588, 0.8943], ["O", 0.9324, 0.5188, 0.6773], ["Al", 0.9068, 0.5114, 0.5502], ["O", 0.788, 0.2369, 0.6359], ["O", 0.2535, 0.477, 0.8807], ["O", 0.3775, 0.4727, 0.5738], ["O", 0.5564, 0.6531, 0.6456], ["Be", 0.8103, 0.242, 0.8946], ["Be", 0.0457, 0.3113, 0.5504], ["O", 0.3701, 0.6948, 0.5968], ["Al", 0.5156, 0.8865, 0.7869], ["O", 0.681, 0.9415, 0.8519], ["Be", 0.0433, 0.2057, 0.9109], ["Be", 0.7578, 0.0918, 0.6202], ["Al", 0.9995, 0.2429, 0.7492], ["O", 0.3047, 0.0849, 0.9529], ["O", 0.074, 0.7206, 0.6585], ["O", 0.3627, 0.4002, 0.4924], ["O", 0.2913, 0.0953, 0.5421], ["Be", 0.759, 0.2309, 0.7439], ["O", 0.5112, 0.3806, 0.7808], ["Be", 0.1119, 0.5368, 0.5394], ["Al", 0.0889, 0.8152, 0.7056], ["Be", 0.2241, 0.5749, 0.6641], ["Be", 0.7988, 0.8956, 0.8677], ["Al", 0.4105, 0.7046, 0.8559]]}, "structure_after_r2scan": {"lattice_angstrom": [[11.782, 0.0, 0.0], [0.0, 11.782, 0.0], [0.0, 0.0, 30.506]], "sites_fractional": [["Ga", 0.0032, 0.9891, 0.4957], ["In", 0.2517, 0.2498, 0.4782], ["Ga", 0.9696, 0.4887, 0.4618], ["In", 0.2088, 0.7283, 0.4984], ["Ga", 0.5719, 0.0263, 0.488], ["In", 0.7727, 0.2633, 0.4791], ["Ga", 0.4883, 0.4673, 0.4666], ["In", 0.7778, 0.7846, 0.4919], ["As", 0.116, 0.3741, 0.428], ["As", 0.3977, 0.1221, 0.4372], ["As", 0.1155, 0.8695, 0.4413], ["As", 0.3859, 0.6392, 0.44], ["As", 0.6224, 0.3573, 0.426], ["As", 0.9048, 0.1219, 0.438], ["As", 0.6231, 0.8722, 0.4355], ["As", 0.8651, 0.6423, 0.4298], ["Ga", 0.001, 0.2472, 0.3846], ["In", 0.2536, 0.9988, 0.3901], ["Ga", 0.0002, 0.7522, 0.3862], ["In", 0.2584, 0.5103, 0.3877], ["Ga", 0.4932, 0.2417, 0.3832], ["In", 0.7574, 0.0043, 0.3887], ["Ga", 0.5002, 0.7515, 0.387], ["In", 0.7461, 0.5007, 0.3835], ["As", 0.1151, 0.125, 0.3379], ["As", 0.385, 0.375, 0.3379], ["As", 0.1151, 0.625, 0.3379], ["As", 0.385, 0.875, 0.3379], ["As", 0.6151, 0.125, 0.3379], ["As", 0.885, 0.375, 0.3379], ["As", 0.6151, 0.625, 0.3379], ["As", 0.885, 0.875, 0.3379], ["Ga", 0.0, 0.0, 0.2897], ["In", 0.25, 0.25, 0.2897], ["Ga", 0.0, 0.5, 0.2897], ["In", 0.25, 0.75, 0.2897], ["Ga", 0.5, 0.0, 0.2897], ["In", 0.75, 0.25, 0.2897], ["Ga", 0.5, 0.5, 0.2897], ["In", 0.75, 0.75, 0.2897], ["As", 0.1151, 0.375, 0.2414], ["As", 0.385, 0.125, 0.2414], ["As", 0.1151, 0.875, 0.2414], ["As", 0.385, 0.625, 0.2414], ["As", 0.6151, 0.375, 0.2414], ["As", 0.885, 0.125, 0.2414], ["As", 0.6151, 0.875, 0.2414], ["As", 0.885, 0.625, 0.2414], ["Ga", 0.0, 0.25, 0.1931], ["In", 0.25, 0.0, 0.1931], ["Ga", 0.0, 0.75, 0.1931], ["In", 0.25, 0.5, 0.1931], ["Ga", 0.5, 0.25, 0.1931], ["In", 0.75, 0.0, 0.1931], ["Ga", 0.5, 0.75, 0.1931], ["In", 0.75, 0.5, 0.1931], ["As", 0.1151, 0.125, 0.1448], ["As", 0.385, 0.375, 0.1448], ["As", 0.1151, 0.625, 0.1448], ["As", 0.385, 0.875, 0.1448], ["As", 0.6151, 0.125, 0.1448], ["As", 0.885, 0.375, 0.1448], ["As", 0.6151, 0.625, 0.1448], ["As", 0.885, 0.875, 0.1448], ["Ga", 0.0035, 0.9997, 0.0964], ["In", 0.2522, 0.249, 0.0959], ["Ga", 0.9946, 0.5012, 0.0986], ["In", 0.2489, 0.7499, 0.0974], ["Ga", 0.5026, 0.0013, 0.0994], ["In", 0.7434, 0.2572, 0.0918], ["Ga", 0.5018, 0.4947, 0.0951], ["In", 0.7436, 0.7545, 0.1], ["As", 0.1145, 0.3874, 0.0484], ["As", 0.3949, 0.1239, 0.0507], ["As", 0.1154, 0.8737, 0.0467], ["As", 0.3689, 0.6078, 0.0508], ["As", 0.6135, 0.387, 0.0365], ["As", 0.8869, 0.1213, 0.045], ["As", 0.6187, 0.8833, 0.0515], ["As", 0.8715, 0.6228, 0.055], ["Ga", 0.0284, 0.2356, 0.0073], ["In", 0.2869, 0.9693, 0.0064], ["Ga", 0.9758, 0.7508, 0.0069], ["In", 0.1983, 0.5399, 0.9949], ["Ga", 0.4607, 0.2735, 0.9971], ["In", 0.7806, 0.9646, 0.9984], ["Ga", 0.4976, 0.742, 0.0178], ["In", 0.7425, 0.5519, 0.9907], ["O", 0.1264, 0.7688, 0.563], ["O", 0.3338, 0.6024, 0.6736], ["Al", 0.432, 0.2333, 0.7836], ["O", 0.8076, 0.76, 0.873], ["Al", 0.0181, 0.7465, 0.6025], ["Be", 0.8924, 0.0511, 0.8082], ["O", 0.5659, 0.4545, 0.5196], ["O", 0.8495, 0.5709, 0.8475], ["Be", 0.179, 0.5282, 0.7472], ["Be", 0.8122, 0.2287, 0.8118], ["Be", 0.3803, 0.5817, 0.7179], ["Be", 0.5885, 0.0526, 0.7365], ["O", 0.2518, 0.6893, 0.8577], ["Be", 0.6656, 0.0277, 0.8129], ["Be", 0.5217, 0.2089, 0.7], ["Be", 0.7931, 0.6635, 0.5817], ["O", 0.5299, 0.845, 0.587], ["Be", 0.6063, 0.6659, 0.737], ["Be", 0.6289, 0.3705, 0.7899], ["O", 0.9347, 0.2367, 0.5681], ["Be", 0.7301, 0.7064, 0.6679], ["O", 0.2802, 0.056, 0.8598], ["O", 0.2572, 0.9076, 0.6172], ["O", 0.8293, 0.3087, 0.8544], ["Be", 0.9799, 0.5984, 0.9337], ["O", 0.1297, 0.5242, 0.6979], ["O", 0.3092, 0.5216, 0.7551], ["O", 0.4693, 0.0208, 0.5358], ["Be", 0.0404, 0.4112, 0.688], ["O", 0.0493, 0.051, 0.5483], ["O", 0.2889, 0.0376, 0.6916], ["Be", 0.9359, 0.9721, 0.6485], ["Be", 0.012, 0.6045, 0.6855], ["Be", 0.4002, 0.1317, 0.5602], ["O", 0.7044, 0.4215, 0.6789], ["O", 0.8246, 0.0397, 0.5742], ["Be", 0.6799, 0.2986, 0.6565], ["O", 0.271, 0.861, 0.9092], ["Be", 0.1379, 0.8888, 0.7904], ["Be", 0.292, 0.568, 0.5851], ["Be", 0.4119, 0.7877, 0.5722], ["O", 0.9694, 0.4259, 0.8196], ["O", 0.0188, 0.3678, 0.7361], ["O", 0.6047, 0.7793, 0.762], ["Al", 0.8073, 0.4436, 0.8151], ["Al", 0.3461, 0.9928, 0.9039], ["O", 0.9971, 0.9313, 0.6959], ["Be", 0.5263, 0.1735, 0.612], ["Be", 0.2765, 0.921, 0.7245], ["Al", 0.3262, 0.7443, 0.9387], ["O", 0.0971, 0.7907, 0.7627], ["Be", 0.2229, 0.8449, 0.5762], ["O", 0.1931, 0.9826, 0.7598], ["O", 0.7449, 0.3129, 0.7785], ["Be", 0.1621, 0.129, 0.5578], ["Be", 0.8286, 0.6972, 0.8312], ["Be", 0.113, 0.4191, 0.6104], ["O", 0.1413, 0.8931, 0.84], ["O", 0.93, 0.6262, 0.5892], ["Be", 0.6585, 0.5003, 0.5502], ["Be", 0.4163, 0.6654, 0.6427], ["Be", 0.0388, 0.6789, 0.7647], ["O", 0.0738, 0.3325, 0.6465], ["O", 0.1056, 0.2159, 0.9567], ["O", 0.319, 0.3195, 0.9792], ["O", 0.0628, 0.2959, 0.8777], ["Al", 0.5302, 0.2636, 0.8871], ["O", 0.6676, 0.9373, 0.5273], ["O", 0.9599, 0.6816, 0.7229], ["O", 0.9499, 0.2057, 0.8033], ["Be", 0.8567, 0.299, 0.6009], ["Be", 0.3204, 0.1738, 0.8447], ["O", 0.8793, 0.3993, 0.501], ["O", 0.42, 0.0737, 0.6112], ["Al", 0.2593, 0.127, 0.7401], ["Be", 0.2088, 0.8107, 0.8669], ["O", 0.9645, 0.0027, 0.7695], ["Al", 0.2565, 0.2167, 0.9451], ["O", 0.4342, 0.813, 0.6619], ["Al", 0.5837, 0.6922, 0.9249], ["Be", 0.8647, 0.9031, 0.569], ["O", 0.7257, 0.6451, 0.7132], ["O", 0.7598, 0.6157, 0.631], ["O", 0.5094, 0.2137, 0.9438], ["O", 0.4659, 0.8225, 0.8367], ["O", 0.1074, 0.1521, 0.727], ["O", 0.6775, 0.8187, 0.6564], ["Be", 0.0712, 0.0244, 0.7387], ["Be", 0.5853, 0.9499, 0.9328], ["Be", 0.5599, 0.8871, 0.8702], ["Be", 0.1914, 0.5847, 0.8889], ["O", 0.0086, 0.5761, 0.5108], ["Be", 0.7072, 0.057, 0.5482], ["O", 0.4619, 0.2026, 0.8406], ["Be", 0.988, 0.4646, 0.7702], ["Be", 0.5731, 0.5098, 0.8606], ["Be", 0.8115, 0.4768, 0.7061], ["O", 0.0815, 0.5632, 0.778], ["O", 0.2866, 0.2002, 0.7936], ["Be", 0.6224, 0.1465, 0.9375], ["Be", 0.3156, 0.4683, 0.5265], ["O", 0.6273, 0.1763, 0.7287], ["O", 0.9065, 0.8828, 0.5182], ["O", 0.8463, 0.5842, 0.936], ["Be", 0.3468, 0.9769, 0.5303], ["O", 0.5749, 0.9747, 0.6973], ["Be", 0.899, 0.9422, 0.7329], ["O", 0.8966, 0.16, 0.9137], ["O", 0.1823, 0.1461, 0.6126], ["O", 0.3232, 0.8481, 0.5388], ["O", 0.0422, 0.6301, 0.9774], ["O", 0.5029, 0.5858, 0.737], ["O", 0.1428, 0.2457, 0.5306], ["O", 0.6571, 0.4594, 0.8239], ["O", 0.9734, 0.1104, 0.6379], ["Be", 0.5165, 0.9932, 0.5866], ["O", 0.6719, 0.1416, 0.5095], ["O", 0.4919, 0.9865, 0.9004], ["O", 0.6152, 0.8327, 0.9174], ["O", 0.1917, 0.5226, 0.6154], ["O", 0.6575, 0.0354, 0.9581], ["Be", 0.7834, 0.6267, 0.8919], ["O", 0.9424, 0.8754, 0.6103], ["Be", 0.5587, 0.7838, 0.6383], ["O", 0.2429, 0.6226, 0.9394], ["Be", 0.1551, 0.0128, 0.8609], ["O", 0.441, 0.6886, 0.9094], ["O", 0.6105, 0.4461, 0.5953], ["Al", 0.4442, 0.5061, 0.7812], ["O", 0.7597, 0.5777, 0.5421], ["Be", 0.3544, 0.3989, 0.8868], ["O", 0.0558, 0.4259, 0.5634], ["O", 0.4731, 0.2417, 0.569], ["O", 0.2278, 0.5668, 0.5303], ["Be", 0.3009, 0.8339, 0.6563], ["O", 0.2879, 0.2685, 0.89], ["O", 0.8814, 0.9816, 0.8535], ["Be", 0.4728, 0.8949, 0.7], ["O", 0.2228, 0.8248, 0.6951], ["Be", 0.8389, 0.6433, 0.7455], ["O", 0.8495, 0.4271, 0.5961], ["O", 0.5985, 0.6604, 0.9812], ["Be", 0.8577, 0.1446, 0.668], ["Be", 0.7049, 0.9306, 0.6849], ["Be", 0.872, 0.531, 0.6272], ["Be", 0.0787, 0.197, 0.6378], ["Be", 0.7337, 0.8111, 0.761], ["O", 0.7609, 0.7862, 0.5666], ["O", 0.3819, 0.8199, 0.9846], ["Be", 0.9705, 0.3037, 0.8411], ["Be", 0.947, 0.1057, 0.5786], ["Be", 0.9774, 0.5289, 0.8533], ["O", 0.8183, 0.7298, 0.7844], ["O", 0.8484, 0.506, 0.7572], ["Al", 0.4942, 0.3865, 0.5656], ["O", 0.3994, 0.886, 0.7428], ["O", 0.6244, 0.0738, 0.5957], ["O", 0.5593, 0.0145, 0.7834], ["Be", 0.1785, 0.3492, 0.877], ["O", 0.8616, 0.1893, 0.717], ["O", 0.8847, 0.8433, 0.9759], ["O", 0.6492, 0.5903, 0.8931], ["O", 0.6704, 0.2089, 0.8968], ["O", 0.0692, 0.0695, 0.8897], ["O", 0.556, 0.2483, 0.6534], ["Be", 0.9411, 0.0507, 0.8882], ["O", 0.4858, 0.4063, 0.8855], ["Al", 0.2818, 0.051, 0.6347], ["O", 0.7644, 0.1073, 0.7984], ["Be", 0.6489, 0.8505, 0.5634], ["O", 0.4672, 0.574, 0.8307], ["Al", 0.6404, 0.5249, 0.6424], ["O", 0.4109, 0.1905, 0.7284], ["O", 0.7961, 0.0189, 0.6596], ["O", 0.7763, 0.9042, 0.7308], ["O", 0.0504, 0.5751, 0.8908], ["O", 0.9239, 0.5024, 0.674], ["Al", 0.8996, 0.5021, 0.5478], ["O", 0.7784, 0.2258, 0.6333], ["O", 0.2439, 0.4629, 0.8771], ["O", 0.3708, 0.4638, 0.5713], ["O", 0.5465, 0.6412, 0.6429], ["Be", 0.7993, 0.2266, 0.892], ["Be", 0.0342, 0.3009, 0.5469], ["O", 0.359, 0.6852, 0.595], ["Al", 0.5022, 0.874, 0.7837], ["O", 0.6701, 0.9298, 0.8454], ["Be", 0.0344, 0.191, 0.9092], ["Be", 0.7468, 0.0808, 0.6174], ["Al", 0.9873, 0.2257, 0.7467], ["O", 0.2987, 0.0725, 0.95], ["O", 0.0628, 0.706, 0.6553], ["O", 0.3569, 0.3949, 0.4892], ["O", 0.2811, 0.0852, 0.5391], ["Be", 0.7476, 0.2001, 0.7461], ["O", 0.5002, 0.3666, 0.778], ["Be", 0.1052, 0.5272, 0.5377], ["Al", 0.0758, 0.8005, 0.7025], ["Be", 0.2152, 0.56, 0.6618], ["Be", 0.789, 0.8873, 0.8617], ["Al", 0.4017, 0.6922, 0.8532]]}, "definitions": "The barrier for holes is the channel's valence edge less the insulator's, and that for electrons is the insulator's conduction edge less the channel's. By our own rule, the glass's valence edge passes over one filled level for every 20 anions, which in oxides usually puts it 0.2 to 0.7 eV under the highest, and with nitrogen can put it further. Its conduction edge passes over up to as many empty levels that are spread over fewer than ten atoms.", "run_times": ["r²SCAN and HSE06 on the channel's crystal in our DFT code (8 atoms): 279 s on 16 vCPUs (AMD EPYC).", "melt, quench and vibrations of the glass with PET-MAD, 6 runs (147 atoms): 2,526 to 6,368 s each on 4 vCPUs (AMD EPYC).", "r²SCAN relaxation of the glass in our DFT code, 6 runs (147 atoms): 114 to 233 s each on 16 vCPUs (AMD EPYC).", "levels of the glass in our DFT code, once with HSE06 and twice with dielectric-dependent PBE0, 6 runs (147 atoms): 139 to 283 s each on 16 vCPUs (AMD EPYC, Intel Xeon).", "melt and quench of the insulator on the channel with PET-MAD, 10 runs (289 atoms): 816 to 2,009 s each on 16 vCPUs (AMD EPYC, Intel Xeon).", "r²SCAN relaxation of the stack in our DFT code, 10 runs (289 atoms): 295 to 456 s each on 16 vCPUs (Intel Xeon)."]}